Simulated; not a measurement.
{"formula": "Y3Au3Sb4", "space_group": "I-43d", "property": "phonon spectrum", "method": {"name": "harmonic phonons by finite displacements in r²SCAN", "program": "The DFT code for the forces and phonopy 4.13 for the interpolation, with our own scripts for the force constants and sums", "known_error": "In our tests of r²SCAN on insulators without moments, the highest optical frequency at Γ, without any longitudinal shift, was typically 1.3% from the measured one (91 crystals) and the entropy at 298 K 1.2% (62), with nine in ten within about 6 and 4%, but one soft polar mode was 30% too low."}, "notes": ["The force constants are from frozen waves at 3 distinct wavevectors, on a superlattice that is at least 17 Å across.", "The LO–TO splitting is from Born charges and ε∞ found by perturbation theory with r²SCAN.", "The sums over the modes are given whether or not the crystal survives to each temperature, and leave out anharmonicity and thermal expansion.", "An instability between the calculated wavevectors could be missed, as could a weak one to a uniform strain.", "The Debye temperature is that of a Debye spectrum with the same mean frequency, and can lie far from the usual one, which rests on the sound waves.", "The dispersion's lines are in the reciprocal axes of the conventional cell, and run from Γ up to the wave that doubles the primitive cell. A point with * is interpolated, which is least sure for the lowest branches, and can make a real mode imaginary. At ζ = 0 the longitudinal modes have their shift for that direction.", "The values leave out spin–orbit coupling."], "caution": "The crystal's structure or ground state is in some doubt; see the notes after the results.", "structure": {"cell": {"a": 9.908}, "sites": [["Y", "12a", 0.375, 0, 0.25], ["Au", "12b", 0.875, 0, 0.25], ["Sb", "16c", 0.0867, 0.0867, 0.0867]], "relaxed_in": "r²SCAN", "starting_structure": "a measured one from the Crystallography Open Database"}, "values": {"has_imaginary_modes": false, "highest_frequency_cm-1": 174, "optical_frequencies_at_gamma_cm-1": [52, 52, 52, 54, 54, 54, 60, 60, 60, 69, 69, 69, 69, 69, 69, 93, 93, 95, 102, 102, 102, 108, 108, 108, 114, 114, 114, 119, 119, 119, 128, 133, 133, 133, 134, 135, 135, 135, 135, 135, 135, 147, 147, 147, 147, 147, 153, 153, 153, 156, 156, 156, 168, 168, 168, 172, 172], "frequencies_at_zone_boundary_cm-1": {"N": [41, 41, 43, 43, 51, 51, 54, 54, 60, 60, 63, 63, 67, 67, 70, 70, 71, 71, 93, 93, 98, 98, 101, 101, 104, 104, 110, 110, 115, 115, 118, 118, 121, 121, 124, 124, 128, 128, 134, 134, 138, 138, 144, 144, 145, 145, 148, 148, 152, 152, 155, 155, 156, 156, 163, 163, 170, 170, 173, 173], "H": [46, 46, 46, 46, 54, 54, 54, 54, 54, 54, 60, 60, 77, 77, 77, 77, 77, 77, 92, 92, 98, 98, 98, 98, 98, 98, 117, 117, 117, 117, 118, 118, 118, 118, 118, 118, 130, 130, 130, 130, 130, 130, 148, 148, 148, 148, 149, 149, 149, 149, 149, 149, 149, 149, 170, 170, 170, 170, 170, 170]}, "dispersion_cm-1": {"(ζ, 0, 0)": {"ζ = 0": [0, 0, 0, 52, 52, 54, 54, 54, 54, 60, 60, 61, 69, 69, 69, 69, 69, 69, 93, 93, 95, 102, 102, 102, 108, 108, 108, 114, 114, 115, 119, 119, 119, 128, 133, 133, 133, 134, 135, 135, 135, 135, 135, 147, 147, 147, 147, 147, 148, 153, 153, 153, 156, 156, 156, 168, 168, 169, 172, 172], "ζ = 1/2*": [31, 31, 49, 49, 52, 54, 54, 54, 57, 61, 63, 63, 64, 69, 69, 70, 71, 73, 92, 95, 96, 98, 98, 104, 104, 104, 111, 111, 111, 114, 117, 120, 120, 123, 123, 125, 131, 133, 133, 133, 137, 139, 143, 144, 144, 149, 149, 149, 150, 150, 151, 153, 155, 155, 162, 169, 169, 169, 169, 174], "ζ = 1": [46, 46, 46, 46, 54, 54, 54, 54, 54, 54, 60, 60, 77, 77, 77, 77, 77, 77, 92, 92, 98, 98, 98, 98, 98, 98, 117, 117, 117, 117, 118, 118, 118, 118, 118, 118, 130, 130, 130, 130, 130, 130, 148, 148, 148, 148, 149, 149, 149, 149, 149, 149, 149, 149, 170, 170, 170, 170, 170, 170]}, "(ζ, ζ, 0)": {"ζ = 0": [0, 0, 0, 52, 52, 54, 54, 54, 54, 60, 60, 61, 69, 69, 69, 69, 69, 69, 93, 93, 95, 102, 102, 102, 108, 108, 108, 114, 114, 115, 119, 119, 119, 128, 133, 133, 133, 134, 135, 135, 135, 135, 135, 147, 147, 147, 147, 147, 148, 153, 153, 153, 156, 156, 156, 168, 168, 169, 172, 172], "ζ = 1/4*": [24, 25, 43, 50, 50, 53, 53, 54, 55, 61, 62, 63, 66, 66, 67, 69, 69, 71, 93, 93, 95, 101, 102, 104, 106, 108, 109, 111, 111, 115, 116, 121, 122, 126, 126, 127, 129, 133, 133, 136, 137, 139, 141, 144, 144, 146, 148, 148, 151, 151, 153, 153, 156, 157, 159, 167, 169, 169, 172, 173], "ζ = 1/2": [41, 41, 43, 43, 51, 51, 54, 54, 60, 60, 63, 63, 67, 67, 70, 70, 71, 71, 93, 93, 98, 98, 101, 101, 104, 104, 110, 110, 115, 115, 118, 118, 121, 121, 124, 124, 128, 128, 134, 134, 138, 138, 144, 144, 145, 145, 148, 148, 152, 152, 155, 155, 156, 156, 163, 163, 170, 170, 173, 173]}, "(ζ, ζ, ζ)": {"ζ = 0": [0, 0, 0, 52, 52, 54, 54, 54, 54, 60, 60, 61, 69, 69, 69, 69, 69, 69, 93, 93, 95, 102, 102, 102, 108, 108, 108, 114, 114, 115, 119, 119, 119, 128, 133, 133, 133, 134, 135, 135, 135, 135, 135, 147, 147, 147, 147, 147, 148, 153, 153, 153, 156, 156, 156, 168, 168, 169, 172, 172], "ζ = 1/2*": [38, 38, 48, 48, 48, 48, 52, 52, 61, 61, 61, 61, 66, 66, 73, 73, 73, 73, 98, 98, 99, 99, 99, 99, 106, 106, 106, 106, 119, 119, 119, 119, 119, 119, 123, 123, 128, 128, 128, 128, 140, 140, 146, 146, 146, 146, 147, 147, 153, 153, 153, 153, 159, 159, 166, 166, 166, 166, 173, 173], "ζ = 1": [46, 46, 46, 46, 54, 54, 54, 54, 54, 54, 60, 60, 77, 77, 77, 77, 77, 77, 92, 92, 98, 98, 98, 98, 98, 98, 117, 117, 117, 117, 118, 118, 118, 118, 118, 118, 130, 130, 130, 130, 130, 130, 148, 148, 148, 148, 149, 149, 149, 149, 149, 149, 149, 149, 170, 170, 170, 170, 170, 170]}}, "density_of_states": {"bin_width_cm-1": 10, "percent_of_modes": [0, 0, 1, 2, 4, 8, 10, 5, 0, 7, 8, 8, 9, 8, 11, 10, 6, 4]}, "mean_frequency_cm-1": 110, "mean_frequency_by_element_cm-1": {"Y": 120, "Au": 87, "Sb": 120}, "debye_temperature_of_the_mean_frequency_K": 211, "widest_gap_cm-1": 14, "branch_groups": [{"branches": 18, "range_cm-1": [0, 78], "kinetic_energy_percent": {"Au": 65, "Sb": 24, "Y": 12}}, {"branches": 42, "range_cm-1": [92, 174], "kinetic_energy_percent": {"Sb": 47, "Y": 38, "Au": 15}}], "zero_point_energy_meV_per_atom": 20.5, "vibrational_free_energy_meV_per_atom": {"50 K": 19, "100 K": 13, "200 K": -15, "298 K": -54, "600 K": -219, "1000 K": -498}, "vibrational_entropy_J_per_K_mol_atoms": {"50 K": 6.9, "100 K": 18.2, "200 K": 33.6, "298 K": 43.1, "600 K": 60.3, "1000 K": 73.0}, "isochoric_heat_capacity_J_per_K_mol_atoms": {"50 K": 12.0, "100 K": 20.0, "200 K": 23.5, "298 K": 24.3, "600 K": 24.8, "1000 K": 24.9}, "isochoric_specific_heat_at_298_K_J_per_g_K": 0.181, "mean_on_site_force_constant_N_per_m": {"Y": 80, "Au": 110, "Sb": 113}, "rms_displacement_along_one_axis_at_298_K_Å": {"Y": 0.096, "Au": 0.096, "Sb": 0.085}, "rms_displacement_along_one_axis_at_0_K_Å": {"Y": 0.042, "Au": 0.035, "Sb": 0.037}}, "ground_state": {"method": "r²SCAN", "program": "dft", "energy_above_hull_meV_per_atom": 0, "magnetic_order": "none"}, "notes_on_the_results": {"notes": ["The optical frequencies at Γ are without the shift of the longitudinal modes, which takes none above the highest.", "The zone's boundary is listed only where a wave doubles the cell. The softest mode there has 57% of its kinetic energy on Au, 24% on Sb and 19% on Y, and moves the atoms mostly across the wavevector. Au moves furthest.", "The remaining notes are on the crystal's structure and ground state.", "Without spin–orbit coupling, a narrow gap in r²SCAN of a compound of Sb, Te, Hg or Tl can be too wide as well as too narrow."]}, "run_times": {"this_property": ["r²SCAN single point (20 atoms, 6×6×6 k-mesh): 74 s on 4 vCPUs (AMD EPYC).", "r²SCAN single point, 24 runs: from 88 s (20 atoms, 6×6×6 k-mesh) to 4.7 min (40 atoms, 108 k-points) on 16 vCPUs, summing to 75 min.", "r²SCAN DFPT permittivity and Born charges with their ground state (20 atoms, 4×4×4 k-mesh, further k-points of its own for the field's response): 1.9 min on 16 vCPUs (AMD EPYC).", "phonopy, phonon spectrum and thermal properties from given force constants (20 atoms): 3 s on 4 vCPUs (AMD EPYC).", "phonopy, phonon density of states from given force constants (20 atoms): 2 s on 4 vCPUs (AMD EPYC).", "phonopy, phonon dispersion from given force constants (20 atoms): 2 s on 4 vCPUs (AMD EPYC).", "Together these used 21 vCPU-hours."]}}